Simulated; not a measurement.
{"formula": "GaMo4Se8", "space_group": "F-43m", "property": "relaxed structure and formation energy", "method": {"name": "r²SCAN", "program": "dft", "known_error": "On compounds other than oxides and halides in our tests, it missed measured formation enthalpies by 0.06 eV per atom and volumes by 1.6% on average."}, "notes": ["A learned potential took the relaxation's first steps, and DFT finished it. No distortion of lower symmetry was looked for, except any that an order of spins or orbitals brings, so the crystal may be unstable against one.", "The hull is built from a list of measured and predicted phases of these elements, in the same method. Most of those were relaxed by a learned potential and then loosely by DFT, which in a few left the potential's cell as it was.", "In our tests the cohesive energies of 22 transition metals missed by 0.4 eV per atom on average, and a compound carries its elements' errors in proportion.", "A label such as Se1 counts that element's sites, in the structure's order.", "The formation energy is relative to α-Ga, bcc Mo and trigonal Se.", "Our list of phases has no other structure of this formula, so none was compared.", "r²SCAN can choose the wrong magnetic order, or give one to a crystal that really has none."], "caution": "Some of these results are doubtful; see the notes after them.", "structure": {"cell": {"a": 10.252}, "sites": [["Ga", "4a", 0, 0, 0], ["Mo", "16e", 0.4007, 0.4007, 0.4007], ["Se", "16e", 0.1361, 0.1361, 0.1361], ["Se", "16e", 0.6352, 0.6352, 0.6352]], "relaxed_in": "r²SCAN", "before_relaxation": {"source": "a measured one from the Crystallography Open Database", "space_group": "F-43m", "cell": {"a": 10.178}, "sites": [["Ga", "4a", 0, 0, 0], ["Mo", "16e", 0.3993, 0.3993, 0.3993], ["Se", "16e", 0.1365, 0.1365, 0.1365], ["Se", "16e", 0.6362, 0.6362, 0.6362]]}}, "values": {"formation_energy_eV_per_atom": -0.703, "energy_above_hull_meV_per_atom": 13, "cohesive_energy_eV_per_atom": 4.21, "band_gap_eV": 0.41, "gap_is_direct": false, "least_direct_gap_eV": 0.51, "density_g_per_cm3": 6.69, "volume_Å3_per_atom": 20.72, "magnetic_order": "ferromagnetic", "kind_of_order_is_decided_in_this_method": false, "net_moment_μB_per_formula_unit": 1.0, "dimensions_of_bonding": 3, "is_polar": false, "nearest_neighbours_Å": {"Ga–Se": 2.42, "Mo–Se": 2.46}, "neighbours": {"Ga": "4 Se at 2.42 Å [GaSe₄ tetrahedron]", "Mo": "6 Se (3 at 2.46 and 3 at 2.77 Å) and 3 Mo at 2.88 Å [MoSe₆ octahedron, uneven bonds, angles 73 to 106°]", "Se1": "1 Ga at 2.42 Å and 3 Mo at 2.77 Å", "Se2": "3 Mo at 2.46 Å"}, "lowest_mixture_of_other_formulas": [{"formula": "MoSe2", "space_group": "R3m", "share_of_atoms": 0.824, "formation_energy_eV_per_atom": -0.749, "structure_is_from": "the Materials Project"}, {"formula": "GaSe", "space_group": "P6_3/mmc", "share_of_atoms": 0.132, "formation_energy_eV_per_atom": -0.693, "structure_is_from": "the Materials Project"}, {"formula": "Mo3Ga", "space_group": "Pm-3n", "share_of_atoms": 0.044, "formation_energy_eV_per_atom": -0.187, "structure_is_from": "the Materials Project"}], "energy_above_that_mixture_meV_per_atom": 13}, "measured": ["Measured at 300 K: a = 10.178 Å (Routledge et al., Chemistry of Materials, 2021; COD 4003989). The relaxed volume is 2.2% larger. In the measured cell, the relaxed fractional coordinates put every atom within 0.03 Å of its measured place.", "Measured: volume 20.20 Å³/atom (100 K, diffraction).", "Measured: volume 20.28 Å³/atom (300 K, diffraction)."], "notes_on_the_results": {"notes": ["The relaxed crystal is itself among the listed phases, one from the Materials Project, and the Materials Project or the COD lists a sample in its space group.", "The magnetic order is undecided, since the lowest states are too close to rank with confidence.", "A distortion to a lower symmetry strains the crystal by up to 1.2% and shifts atoms by up to 0.06 Å, which is averaged out in the structure that is given. Before that averaging, 3/4 of Mo has 6 Se at 2.45 to 2.77 Å and 1/4 has 6 Se (3 at 2.47 and 3 at 2.79 Å).", "The band gap is indirect, from X to Γ. Both edges of the gap belong to the minority spin. The least direct gap within one spin lies at a point near k = (0.83, 0.45, 0.18). Here k is in the reciprocal axes of the conventional cell.", "In r²SCAN, a gap as narrow as this crystal's is often half the real one, or less."]}, "run_times": {"relaxation_and_ground_state": ["r²SCAN single point, 20 runs: from 8 s (13 atoms, 6×6×6 k-mesh, light settings) to 2.0 min (13 atoms, 4×4×4 k-mesh, spin-polarised, light settings) on 4 vCPUs (AMD EPYC), summing to 11 min.", "r²SCAN single point, 7 runs (spin-polarised): from 15 s (13 atoms, 6×6×6 k-mesh, light settings) to 2.1 min (26 atoms, 72 k-points) on 16 vCPUs (AMD EPYC), summing to 6.9 min.", "r²SCAN relaxation, 3 runs (spin-polarised): from 36 s (13 atoms, 5×5×5 k-mesh, 6 steps) to 4.5 min (26 atoms, 72 k-points, 7 steps) on 16 vCPUs (AMD EPYC), summing to 7.8 min.", "r²SCAN single point with band energies, 3 runs (13 atoms, 5×5×5 k-mesh, spin-polarised): from 18 s (bands at 19 k-points) to 46 s (bands at 62 k-points) on 16 vCPUs (AMD EPYC), summing to 83 s.", "Together these used 5.0 vCPU-hours."]}}